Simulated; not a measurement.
{"formula": "Sc5Ni4Ir", "space_group": "P4/mmm", "property": "optical response and colour of a metal", "method": {"name": "r²SCAN", "program": "dft", "known_error": "In our tests on 21 metals, its reflectance near 633 nm missed the measured one by 4 percentage points in the median, but by 19 to 28 in copper, TiN and AuAl₂, and in an earlier test by 38 in VN."}, "notes": ["The spectrum is that of independent particles, without local fields or spin–orbit coupling. The free electrons' damping isn't calculated, but taken as 0.1 eV. The transitions between bands are smeared by 0.1 eV, and their lifetimes, which would smooth peaks and dips, are left out.", "A reflectance is a flat surface's at normal incidence, and the colour is that of its mirror reflection in daylight. They and ε are means over polarisations. The film is free-standing and has that mean ε, and the sunlight is AM1.5G. The sphere is far smaller than the wavelength, and a value for a range is a mean over photon energy. The dip is the lowest clear local minimum from 390 to 750 nm, and its place is only rough.", "The lowest plasmon is taken as the first energy at which ε₁ rises through zero with an ε₂ under 2, or under 5 if that zero is sharp. The strongest peak of energy loss can lie far higher. Over 8 eV ε₁ often grazes zero, so the plasmon can be many eV wide, and another zero could have counted. Its energy hasn't been tested against measurement."], "structure": {"cell": {"a": 3.152, "c": 15.897}, "sites": [["Sc", "1a", 0, 0, 0], ["Sc", "2g", 0, 0, 0.198], ["Sc", "2g", 0, 0, 0.3964], ["Ni", "2h", 0.5, 0.5, 0.099], ["Ni", "2h", 0.5, 0.5, 0.2967], ["Ir", "1d", 0.5, 0.5, 0.5]], "relaxed_in": "r²SCAN", "starting_structure": "a calculated one from the Alexandria database"}, "values": {"unscreened_plasma_energy_of_free_electrons_eV": 5.4, "least_unscreened_plasma_energy_over_polarisations_eV": 5.26, "polarisation_of_plasmon_and_onset": "none, as they are those of the mean ε", "lowest_plasmon_eV": 13.26, "interband_onset_eV": null, "reflectance_percent": {"450 nm": 35, "550 nm": 34, "633 nm": 45, "650 nm": 48}, "permittivity_at_633_nm": {"ε1": -2.3, "ε2": 7.8}, "dip_in_reflectance": {"wavelength_nm": 520, "reflectance_percent": 32}, "interband_ε2": {"0.5 eV": 31, "0.75 eV": 32, "1 eV": 24, "1.25 eV": 14, "1.5 eV": 11, "2 eV": 7.4, "3 eV": 11, "5 eV": 12}, "plasmonic_quality_−ε1/ε2_at_633_nm": 0.29, "colour_CIELAB": {"L*": 67, "a*": 9, "b*": 1, "C*": 9}, "sunlight_absorbed_by_an_opaque_piece_percent": 41, "daylight_through_a_10_nm_film_percent": 48, "width_of_hyperbolic_range_eV": 0.0, "absorption_of_a_small_sphere_in_water_um2_per_um3": {"400 to 700 nm": 21, "700 to 1350 nm": 7.5}, "mean_interband_ε2_from_800_to_2500_nm": 22}, "ground_state": {"method": "r²SCAN", "program": "dft", "energy_above_hull_meV_per_atom": 11, "magnetic_order": "none"}, "notes_on_the_results": {"notes": ["The free electrons' plasma energy is 5.40 eV (5.5 across c and 5.3 along c). The mean ε₁ first rises through zero at 2.13 eV, but with an ε₂ of 7.6 that is too damped to count as a plasmon. The lowest zero that is sharp, or has little loss, is the plasmon at 13.26 eV.", "Up to 8 eV, the mean ε₂ of the transitions between bands has a local peak of 15 at 3.7 eV. It is already over 1 at 0.3 eV, the lowest energy that is looked at, so no onset is given. A clear window, in which it stays under 1 just above the plasmon, is looked for only where the plasmon lies under 5 eV.", "At 633 nm, depending on the polarisation, it reflects 47% across c and 42% along c, a contrast of 4 points by the unrounded values.", "Between 0.5 and 5 eV, a small sphere of it in water absorbs with its most prominent peak at 1.97 eV, where its cross-section for each volume is 26 μm² per μm³ and ε is −1.6 + 6.8i for the polarisation that absorbs most. By 5 eV that cross-section has risen further, to 44. The sphere's plasmon needs ε₁ near −3.5 and a small ε₂.", "From 4.42 eV to 4.66 eV, ε₁ is negative for one polarisation and positive for another, and that is the widest of several such stretches. But to count as hyperbolic it has to be larger in size than ε₂ in both, and no such range is 0.05 eV wide. Within that stretch it comes nearest at 4.52 eV, where ε is −0.48 + 12i across c and 1.4 + 13i along c."]}, "run_times": {"this_property": ["r²SCAN single point with independent-particle optics (10 atoms, 392 k-points, 174 bands, k·p interpolation between the k-points): 2.6 min on 4 vCPUs (AMD EPYC)."]}}